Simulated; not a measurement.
{"formula": "CsYAuTe3", "space_group": "Cmcm", "property": "electric field gradients and quadrupole couplings", "method": {"name": "r²SCAN+rVV10", "program": "dft", "known_error": "These runs use's own PAW data, which differ from the ground state's."}, "notes": ["The gradients are for atoms at rest. Vzz is the tensor's principal value of largest size. A coupling is the size of eQVzz/h, for the isotope's tabulated quadrupole moment Q (Stone, IAEA, INDC(NDS)-0833, 2021). A site's number counts its element's sites in the structure's order.", "Spin–orbit coupling is left out, which can move the gradients at and beside Au and Te. In our tests it moved some heavy elements' by next to nothing, and Bi's in Bi₂Se₃ by over half."], "caution": "Some of these results are doubtful; see the notes after them.", "structure": {"cell": {"a": 4.218, "b": 17.435, "c": 11.331}, "sites": [["Cs", "4c", 0, 0.2488, 0.25], ["Y", "4a", 0, 0, 0], ["Au", "4c", 0, 0.536, 0.25], ["Te", "4c", 0, 0.9325, 0.25], ["Te", "8f", 0, 0.3761, 0.5496]], "relaxed_in": "r²SCAN+rVV10", "starting_structure": "a calculated one from the Open Quantum Materials Database"}, "values": {"sites": {"Cs": {"Vzz_1e21_V_per_m2": 5.29, "asymmetry": 0.48, "isotope": "133Cs", "quadrupole_coupling_size_MHz": 0.439, "highest_NQR_line_MHz": 0.092}, "Y": {"Vzz_1e21_V_per_m2": -3.47, "asymmetry": 0.81}, "Au": {"Vzz_1e21_V_per_m2": -9.0, "asymmetry": 0.78, "Vzz_axis": "along c", "isotope": "197Au", "quadrupole_coupling_size_MHz": 119, "highest_NQR_line_MHz": 65.3}, "Te1": {"Vzz_1e21_V_per_m2": 33.5, "asymmetry": 0.06}, "Te2": {"Vzz_1e21_V_per_m2": 26.0, "asymmetry": 0.58}}}, "ground_state": {"method": "r²SCAN+rVV10", "program": "dft", "energy_above_hull_meV_per_atom": 50, "magnetic_order": "none"}, "notes_on_the_results": {"notes": ["By Löwdin's projections in the DFT code, Au's d orbitals hold 9.68 electrons, and dxy + dx²−y² − (dxz + dyz)/2 − dz² is −0.02, with z along the axis of Vzz. These counts move charge from anions to cations, so they compare only between sites with like neighbours, and to about 0.03 electron. A positive imbalance makes Vzz more positive, but uneven p orbitals, which aren't counted, often outweigh it.", "The gradient at Au is less sure than the known error says. Those of linear gold(I) were 11 to 38% too small, and those of square-planar gold(III) up to 1.9 mm/s off, most of all where the measured one is near zero.", "At Cs, Y, Te1 and Te2, a coarser mesh of k-points may change the gradient by up to a quarter, or by 0.04 × 10²¹ V/m² where it is small.", "Where the asymmetry is near 1, Vzz's sign and axis say little."]}, "run_times": {"this_property": ["r²SCAN+rVV10 single point with electric field gradients (12 atoms, 450 k-points): 63 s on 4 vCPUs (Intel Xeon).", "r²SCAN+rVV10 single point with electric field gradients on a coarser k-mesh as a check (12 atoms, 240 k-points): 91 s on 4 vCPUs (Intel Xeon).", "r²SCAN+rVV10 single point (12 atoms, 240 k-points): 41 s on 16 vCPUs (Intel Xeon).", "Together these used 21 vCPU-minutes."]}}